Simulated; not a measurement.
{"formula": "Sr3Ga3Ge2SbO14", "space_group": "P321", "property": "orbital make-up of the electronic states", "method": {"name": "r²SCAN, with Löwdin's projections of the states", "program": "our DFT code", "known_error": "In our tests on 61 crystals, our DFT code and VASP agreed within 0.05 eV on a centre and 1 point on a share nine times in ten, but another choice of orbitals often changes a share by 10 to 60% of itself, and typically moves a centre by 0.1 eV, or by 0.3 for an early metal's d and 0.7 for a metal's p."}, "notes": ["Our DFT code projects the states on free atoms' orbitals, made orthogonal by Löwdin's method, and our own script averages over energy, so counts and shares are approximate.", "A shell's centre is the mean energy of the middle 80% of its filled states, over all its element's atoms, and its marks are the means around their 10% and 90% points. Its count includes its share of the bonds, so a formally empty shell has one too.", "What a shell has below the lowest energy that is counted, as in the 2s bands of N, O and F, is left out, so its count can be short.", "Energies are from the valence-band top, and states are counted down to −12 eV, or −17 for Ga 4s, Ge 4s and Sb 5s. A shell may have gaps between its marks, so its centre is a mean and needn't be a level. Weight in a distant band can pull a mark far out, and the centre too.", "The shares of the highest filled and the lowest empty state are means over any states that are degenerate with them. Those within 0.3 eV can differ, since a flatter band nearby can outweigh that state.", "The empty d shell of Sr is projected on for the shares, and not for the counts.", "The d shell of Sr is wide enough to take in part of the neighbours' states, so its weight in the filled states can be too high.", "These states are calculated without spin–orbit coupling, which would split Sb 5p.", "The remaining notes are on the crystal's structure and ground state.", "The gap in r²SCAN is typically 20 to 30% too narrow, by our tests."], "caution": "Some of these results are doubtful; see the notes after them.", "values": {"filled_shells": {"Ga 4s": {"electrons_per_atom": 0.5, "centre_eV": -5.31, "lower_mark_eV": -7.3, "upper_mark_eV": -3.3}, "Ga 4p": {"electrons_per_atom": 0.8, "centre_eV": -3.04, "lower_mark_eV": -5.0, "upper_mark_eV": -1.5}, "Ge 4s": {"electrons_per_atom": 0.6, "centre_eV": -6.48, "lower_mark_eV": -11.1, "upper_mark_eV": -4.4}, "Ge 4p": {"electrons_per_atom": 1.0, "centre_eV": -3.37, "lower_mark_eV": -4.6, "upper_mark_eV": -1.8}, "Sb 5s": {"electrons_per_atom": 0.7, "centre_eV": -7.31, "lower_mark_eV": -8.6, "upper_mark_eV": -5.6}, "Sb 5p": {"electrons_per_atom": 1.1, "centre_eV": -3.89, "lower_mark_eV": -5.1, "upper_mark_eV": -2.2}, "O 2p": {"electrons_per_atom": 5.1, "centre_eV": -1.77, "lower_mark_eV": -4.7, "upper_mark_eV": -0.3}}, "shares_within_0.3_eV_of_the_valence_band_top_percent": {"O 2p": 96, "Sr 4d": 1, "the rest": 2}, "shares_within_0.3_eV_of_the_conduction_band_bottom_percent": {"O 2p": 16, "Ga 4s": 12, "Sb 5s": 9, "Ge 4s": 5, "Sr 4d": 2, "Ga 4p": 1, "the rest": 56}, "shares_of_the_highest_filled_state_percent": {"O 2p": 98, "Sr 4d": 1, "the rest": 2}, "shares_of_the_lowest_empty_state_percent": {"O 2p": 13, "Ga 4s": 12, "Sb 5s": 9, "Ge 4s": 5, "Sr 4d": 1, "the rest": 60}}, "structure": {"cell": {"a": 8.38, "c": 5.13}, "sites": [["Sr", "3e", 0.4284, 0, 0], ["Ga", "3f", 0.7548, 0, 0.5], ["Ge", "2d", "1/3", "2/3", 0.4715], ["Sb", "1a", 0, 0, 0], ["O", "2d", "1/3", "2/3", 0.8059], ["O", "6g", 0.0897, 0.2187, 0.769], ["O", "6g", 0.16, 0.6974, 0.3239]], "relaxed_in": "r²SCAN", "starting_structure": "a calculated one from the Materials Cloud three-dimensional crystals database, as copied in the data set Massive Atomic Diversity"}, "ground_state": {"method": "r²SCAN", "program": "our DFT code", "energy_above_hull_meV_per_atom": 0, "magnetic_order": "none"}, "notes_on_the_results": {"notes": ["The rest of the states lies in shells that aren't named, such as most elements' outer s, or in no orbital, as between the atoms. At the conduction-band bottom it is so large that the named shells are a poor description. Most metals' empty p shells aren't projected on, so their neighbours' counts and shares take in part of that weight."]}, "run_times": {"this_property": ["Our DFT code, r²SCAN single point with density of states, 2 runs (23 atoms, 80 k-points, 704-point k-mesh for the density of states): 49 s each on 16 vCPUs (AMD EPYC).", "Of these, the runs added for the analysis of the shells (methods run: r²SCAN) used 13 vCPU-minutes.", "Of these, the runs added for the analysis of the band edges (methods run: r²SCAN) used 13 vCPU-minutes.", "A calculation may also rest on runs that weren't added for it."]}}